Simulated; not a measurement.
{"formula": "Sr2Ca6Au", "space_group": "Fm-3m", "property": "electron–phonon coupling and superconductivity", "method": {"name": "An attempt at harmonic phonons and their coupling to the electrons by linear response in r²SCAN, without spin–orbit coupling, and then at the isotropic Eliashberg equations, with an assumed μ* of 0.13, the conventional value (arXiv:cond-mat/9604124), which we take at the phonons' root mean square energy", "program": "dft", "known_error": "In our tests on 39 superconductors it gave 0.3 to 5.5 times the measured transition temperature, and typically 1.3 times, on 20 its λ was typically 1.5 times the value inferred from experiment, and a few metals that hardly superconduct, or don't, got transitions of up to 12 K."}, "notes": ["Spin–orbit coupling is left out, which may matter with Au.", "The remaining notes are on the crystal's structure and ground state.", "r²SCAN can give a metal moments that are too large, or that the real one lacks, and can choose the wrong order."], "caution": "Some of these results are doubtful; see the notes after them.", "structure": {"cell": {"a": 11.554}, "sites": [["Sr", "8c", 0.25, 0.25, 0.25], ["Ca", "24e", 0.2527, 0, 0], ["Au", "4a", 0, 0, 0]], "relaxed_in": "r²SCAN", "starting_structure": "a calculated one from the Alexandria database"}, "values": {"electron_phonon_coupling_lambda": null, "superconducting_temperature_K": null}, "ground_state": {"method": "r²SCAN", "program": "dft", "energy_above_hull_meV_per_atom": 23, "magnetic_order": "ferromagnetic"}, "notes_on_the_results": {"notes": ["No value is given. The ground state has moments, which a run in PBEsol didn't keep, and this calculation is of the crystal without them.", "The run's numbers follow all the same. They may be far off.", "The DFT code relaxed the crystal again in r²SCAN, where its volume is 0.2% smaller. Linear response gave its harmonic phonons and their coupling to the electrons, on a mesh that stands for a supercell 12 Å wide. The electrons' smearing of 0.4 eV, with which the phonons were calculated, can hide a weak charge-density wave. For the sums over the Fermi surface, the phonons and their coupling were interpolated onto a much denser mesh.", "Coupling: λ = 0.19, with 1.14 states per eV per atom at r²SCAN's Fermi level. The density of states is averaged over much less than 0.1 eV, and a mean over that range differs from it. The phonons that couple have a logarithmic mean of 8.8 meV and a root mean square of 11.7 meV, so λ⟨ω²⟩ = 26 meV². That product goes inversely as the mass of the atoms that move, so it weighs light atoms most, and compares the strength of scattering only between crystals of like masses. The highest phonon is 23.0 meV.", "Phonons under 10.9 meV give half of λ. By wavevector, the 47% of the zone that couples most strongly gives half. The three lowest of the 27 branches give 26%. By the atoms that move, Sr gives 0.05, Ca gives 0.11 and Au gives 0.03.", "Transition: the isotropic Eliashberg equations give none down to 0.1 K with an assumed repulsion of μ* = 0.13, or even 0.10.", "The coupling makes the electrons 1 + λ = 1.19 times as heavy, and with that their heat capacity over the temperature is γ = 28.84 mJ/(mol K²) per formula unit. The bands alone give a plasma energy of E = 3.1 eV and a Fermi speed of v = 0.37 × 10⁶ m/s, in the mean over directions. With no isotropic transition, no gap, penetration depth or coherence length is given.", "With an eighth of the points on the mesh for the Fermi surface, λ comes out 1% lower. The full mesh's density of states is within 3% of the converged one. The phonons' own mesh wasn't refined. At q = (0.5, 0.5, 0.5) in the reciprocal axes of the cell that is given, where a distortion would double the primitive cell, the phonons are merely interpolated, so an instability there could be missed."]}, "run_times": {"this_property": ["r²SCAN single point (9 atoms, 3×3×3 k-mesh): 11 s on 4 vCPUs (Intel Xeon).", "r²SCAN relaxation (9 atoms, 5×5×5 k-mesh, 4 steps): 26 s on 4 vCPUs (Intel Xeon).", "r²SCAN relaxation (9 atoms, 6×6×6 k-mesh, 4 steps): 10 s on 16 vCPUs (Intel Xeon).", "r²SCAN DFPT electron–phonon coupling with its ground state, Boltzmann resistivity and Eliashberg equations (9 atoms, 108 k-points, 4-point q-mesh, 4,000-point fine k- and q-mesh): 46 min on 32 vCPUs (Intel Xeon).", "Together these used 25 vCPU-hours."]}}